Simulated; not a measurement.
{"formula": "C4H10Cl2CuN2O4", "space_group": "C2/c", "property": "electric field gradients and quadrupole couplings", "method": {"name": "r²SCAN+rVV10", "program": "dft", "known_error": "In our tests on 74 crystals, none a known magnet or with a U, 83 quadrupole couplings lay typically 10% from the measured ones, but small ones can be far off, and in four salts with nearly degenerate d orbitals Fe's Mössbauer splittings were mostly 1.6 to 3 times too large."}, "notes": ["The gradients are for atoms at rest. Vzz is the tensor's principal value of largest size. A coupling is the size of eQVzz/h, for the isotope's tabulated quadrupole moment Q (Stone, IAEA, INDC(NDS)-0833, 2021). A site's number counts its element's sites in the structure's order.", "The gradients are those of the magnetic state, whose order, uneven filling of the orbitals or slight distortion can give a site a gradient or an asymmetry that the structure's symmetry forbids. Where it makes a site's atoms differ, the largest is given. An NQR line leaves out the hyperfine field of that order, which would split it.", "Our tests had no ²H, and no ¹⁴N in a molecule. Where water or a CH₃, NH₃ or NH₄ group turns, a measured coupling is an average, and can be far smaller.", "The remaining notes are on the crystal's structure and ground state.", "r²SCAN binds monovalent Cu in oxides too weakly against divalent Cu and the metal, by about 0.1 eV for each Cu atom in our test against measurement. So it makes Cu₂O unstable against CuO and Cu, though the real one is stable. r²SCAN binds monovalent Cu in halides too weakly against divalent Cu and the metal, by 0.3 to 0.5 eV for each Cu atom in our tests against measurement. So it makes the real CuCl, CuBr and CuI unstable, and halides with less Cu too stable.", "Without a U, the gap in r²SCAN+rVV10 of a compound with moments on an open d shell can be several times too narrow.", "r²SCAN+rVV10 can choose the wrong magnetic order, or give one to a crystal that really has none."], "caution": "Some of these results are doubtful; see the notes after them.", "structure": {"cell": {"a": 20.657, "b": 3.892, "c": 15.206, "beta": 132.71}, "sites": [["N", "8f", 0.0449, 0.1281, 0.4708], ["H", "8f", 0.0194, 0.2813, 0.6503], ["H", "8f", 0.0793, 0.2122, 0.4485], ["H", "8f", 0.0827, 0.0918, 0.1982], ["H", "8f", 0.1995, 0.3965, 0.1132], ["H", "8f", 0.2157, 0.3374, 0.8041], ["Cu", "4c", 0.25, 0.25, 0], ["C", "8f", 0.0342, 0.0685, 0.6193], ["C", "8f", 0.078, 0.2065, 0.5792], ["O", "8f", 0.1453, 0.3898, 0.6494], ["O", "8f", 0.2337, 0.2235, 0.1118], ["Cl", "8f", 0.1321, 0.4038, 0.3774]], "relaxed_in": "r²SCAN+rVV10", "starting_structure": "a measured one from the Crystallography Open Database"}, "values": {"sites": {"N": {"Vzz_1e21_V_per_m2": -6.77, "asymmetry": 0.43, "isotope": "14N", "quadrupole_coupling_size_MHz": 3.35, "highest_NQR_line_MHz": 2.87}, "H1": {"Vzz_1e21_V_per_m2": 2.63, "asymmetry": 0.08, "isotope": "2H", "quadrupole_coupling_size_MHz": 0.182, "highest_NQR_line_MHz": 0.14}, "H2": {"Vzz_1e21_V_per_m2": 2.93, "asymmetry": 0.19, "isotope": "2H", "quadrupole_coupling_size_MHz": 0.203, "highest_NQR_line_MHz": 0.162}, "H3": {"Vzz_1e21_V_per_m2": 2.52, "asymmetry": 0.09, "isotope": "2H", "quadrupole_coupling_size_MHz": 0.174, "highest_NQR_line_MHz": 0.135}, "H4": {"Vzz_1e21_V_per_m2": 3.2, "asymmetry": 0.15, "isotope": "2H", "quadrupole_coupling_size_MHz": 0.221, "highest_NQR_line_MHz": 0.174}, "H5": {"Vzz_1e21_V_per_m2": 3.19, "asymmetry": 0.13, "isotope": "2H", "quadrupole_coupling_size_MHz": 0.221, "highest_NQR_line_MHz": 0.173}, "Cu": {"Vzz_1e21_V_per_m2": -12.4, "asymmetry": 0.23, "Vzz_axis": "at 86° to its shortest bond (to O)", "isotope": "63Cu", "quadrupole_coupling_size_MHz": 66.0, "highest_NQR_line_MHz": 33.3}, "C1": {"Vzz_1e21_V_per_m2": 3.2, "asymmetry": 0.35}, "C2": {"Vzz_1e21_V_per_m2": 3.56, "asymmetry": 0.43}, "O1": {"Vzz_1e21_V_per_m2": -11.9, "asymmetry": 0.84, "isotope": "17O", "quadrupole_coupling_size_MHz": 7.39, "highest_NQR_line_MHz": 2.01}, "O2": {"Vzz_1e21_V_per_m2": -13.8, "asymmetry": 0.47, "isotope": "17O", "quadrupole_coupling_size_MHz": 8.53, "highest_NQR_line_MHz": 2.46}, "Cl": {"Vzz_1e21_V_per_m2": 11.2, "asymmetry": 0.01, "isotope": "35Cl", "quadrupole_coupling_size_MHz": 22.2, "highest_NQR_line_MHz": 11.1}}}, "ground_state": {"method": "r²SCAN+rVV10", "program": "dft", "energy_above_hull_meV_per_atom": 123, "magnetic_order": "antiferromagnetic"}, "notes_on_the_results": {"notes": ["By Löwdin's projections, Cu's d orbitals hold 9.32 electrons, and dxy + dx²−y² − (dxz + dyz)/2 − dz² is −0.59, with z along the axis of Vzz. These counts move charge from anions to cations, so they compare only between sites with like neighbours, and to about 0.03 electron. A positive imbalance makes Vzz more positive, but uneven p orbitals, which aren't counted, often outweigh it.", "Where the asymmetry is near 1, Vzz's sign and axis say little."]}, "run_times": {"this_property": ["r²SCAN+rVV10 single point with electric field gradients (92 atoms, 48 k-points, spin-polarised): 89 s on 16 vCPUs (AMD EPYC).", "r²SCAN+rVV10 single point (92 atoms, 48 k-points, spin-polarised): 2.2 min on 16 vCPUs (AMD EPYC).", "Together these used 60 vCPU-minutes."]}}